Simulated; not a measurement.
{"formula": "ZrNiPdAl", "space_group": "P6_3mc", "property": "optical response and colour of a metal", "method": {"name": "r²SCAN", "program": "dft", "known_error": "In our tests on 21 metals, its reflectance near 633 nm missed the measured one by 4 percentage points in the median, but by 19 to 28 in copper, TiN and AuAl₂, and in an earlier test by 38 in VN."}, "notes": ["The spectrum is that of independent particles, without local fields or spin–orbit coupling. The free electrons' damping isn't calculated, but taken as 0.1 eV. The transitions between bands are smeared by 0.1 eV, and their lifetimes, which would smooth peaks and dips, are left out.", "A reflectance is a flat surface's at normal incidence, and the colour is that of its mirror reflection in daylight. They and ε are means over polarisations. The film is free-standing and has that mean ε, and the sunlight is AM1.5G. The sphere is far smaller than the wavelength, and a value for a range is a mean over photon energy. The dip is the lowest clear local minimum from 390 to 750 nm, and its place is only rough.", "The lowest plasmon is taken as the first energy at which ε₁ rises through zero with an ε₂ under 2, or under 5 if that zero is sharp. The strongest peak of energy loss can lie far higher. Over 8 eV ε₁ often grazes zero, so the plasmon can be many eV wide, and another zero could have counted. Its energy hasn't been tested against measurement."], "structure": {"cell": {"a": 4.18, "c": 8.36}, "sites": [["Zr", "2b", "1/3", "2/3", 0], ["Ni", "2b", "1/3", "2/3", 0.3346], ["Pd", "2b", "1/3", "2/3", 0.6651], ["Al", "2a", 0, 0, 0.2639]], "relaxed_in": "r²SCAN", "starting_structure": "a calculated one from the Open Quantum Materials Database"}, "values": {"unscreened_plasma_energy_of_free_electrons_eV": 4.47, "least_unscreened_plasma_energy_over_polarisations_eV": 3.77, "polarisation_of_plasmon_and_onset": "across c", "lowest_plasmon_eV": 14.08, "interband_onset_eV": null, "reflectance_percent": {"450 nm": 49, "550 nm": 46, "633 nm": 40, "650 nm": 39}, "permittivity_at_633_nm": {"ε1": 8.7, "ε2": 12}, "dip_in_reflectance": {"wavelength_nm": 660, "reflectance_percent": 39}, "interband_ε2": {"0.5 eV": 26, "0.75 eV": 33, "1 eV": 22, "1.25 eV": 15, "1.5 eV": 14, "2 eV": 13, "3 eV": 17, "5 eV": 9.7}, "colour_CIELAB": {"L*": 73, "a*": -4, "b*": -5, "C*": 6}, "sunlight_absorbed_by_an_opaque_piece_percent": 48, "daylight_through_a_10_nm_film_percent": 26, "width_of_hyperbolic_range_eV": 0.0, "absorption_of_a_small_sphere_in_water_um2_per_um3": {"400 to 700 nm": 12, "700 to 1350 nm": 8.2}, "mean_interband_ε2_from_800_to_2500_nm": 22}, "ground_state": {"method": "r²SCAN", "program": "dft", "energy_above_hull_meV_per_atom": 26, "magnetic_order": "none"}, "notes_on_the_results": {"notes": ["The free electrons' plasma energy is 4.47 eV (4.8 across c and 3.8 along c). The plasmon is given for light polarised across c, where the crystal conducts best. That polarisation's ε₁ first rises through zero at 1.55 eV, but with an ε₂ of 9.7 that is too damped to count as a plasmon. The lowest zero that is sharp, or has little loss, is the plasmon at 14.08 eV.", "Up to 8 eV, the mean ε₂ of the transitions between bands has local peaks of 21 at 2.5 eV and 7.4 at 6.4 eV. For light polarised across c, the ε₂ of the transitions between bands is already over 1 at 0.3 eV, the lowest energy that is looked at, so no onset is given. A clear window, in which it stays under 1 just above the plasmon, is looked for only where the plasmon lies under 5 eV.", "Between 0.5 and 5 eV, a small sphere of it in water absorbs with its most prominent peak at 1.51 eV, where its cross-section for each volume is 12 μm² per μm³ and ε is −1.3 + 9.8i for the polarisation that absorbs most. By 5 eV that cross-section has risen further, to 55. The sphere's plasmon needs ε₁ near −3.5 and a small ε₂.", "From 0.64 eV to 1.55 eV, ε₁ is negative for one polarisation and positive for another, and that is the widest of several such stretches. But to count as hyperbolic it has to be larger in size than ε₂ in both, and no such range is 0.05 eV wide. Within that stretch it comes nearest at 1.36 eV, where ε is −6.5 + 11i across c and 11 + 20i along c."]}, "run_times": {"this_property": ["r²SCAN single point with independent-particle optics (8 atoms, 726 k-points, 121 bands, k·p interpolation between the k-points): 2.7 min on 4 vCPUs (Intel Xeon)."]}}